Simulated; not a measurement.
{"formula": "Rh2AgB", "space_group": "P-3m1", "property": "optical response and colour of a metal", "method": {"name": "r²SCAN", "program": "dft", "known_error": "In our tests on 21 metals, its reflectance near 633 nm missed the measured one by 4 percentage points in the median, but by 19 to 28 in copper, TiN and AuAl₂, and in an earlier test by 38 in VN."}, "notes": ["The spectrum is that of independent particles, without local fields or spin–orbit coupling. The free electrons' damping isn't calculated, but taken as 0.1 eV. The transitions between bands are smeared by 0.1 eV, and their lifetimes, which would smooth peaks and dips, are left out.", "A reflectance is a flat surface's at normal incidence, and the colour is that of its mirror reflection in daylight. They and ε are means over polarisations. The film is free-standing and has that mean ε, and the sunlight is AM1.5G. The sphere is far smaller than the wavelength, and a value for a range is a mean over photon energy.", "r²SCAN puts the filled d bands of Ag too high, so any transitions from them begin too low, in a true metal by some tenths of an eV.", "The lowest plasmon is taken as the first energy at which ε₁ rises through zero with an ε₂ under 2, or under 5 if that zero is sharp. The strongest peak of energy loss can lie far higher. Over 8 eV ε₁ often grazes zero, so the plasmon can be many eV wide, and another zero could have counted. Its energy hasn't been tested against measurement."], "structure": {"cell": {"a": 2.982, "c": 6.871}, "sites": [["Rh", "2d", "1/3", "2/3", 0.3281], ["Ag", "1a", 0, 0, 0], ["B", "1b", 0, 0, 0.5]], "relaxed_in": "r²SCAN", "starting_structure": "a calculated one from the Alexandria database"}, "values": {"unscreened_plasma_energy_of_free_electrons_eV": 5.84, "least_unscreened_plasma_energy_over_polarisations_eV": 5.71, "polarisation_of_plasmon_and_onset": "none, as they are those of the mean ε", "lowest_plasmon_eV": 22.67, "interband_onset_eV": null, "reflectance_percent": {"450 nm": 45, "550 nm": 53, "633 nm": 60, "650 nm": 61}, "permittivity_at_633_nm": {"ε1": -6.9, "ε2": 13}, "interband_ε2": {"0.5 eV": 51, "0.75 eV": 34, "1 eV": 25, "1.25 eV": 20, "1.5 eV": 17, "2 eV": 12, "3 eV": 8.6, "5 eV": 6.8}, "plasmonic_quality_−ε1/ε2_at_633_nm": 0.53, "colour_CIELAB": {"L*": 78, "a*": 2, "b*": 9, "C*": 9}, "sunlight_absorbed_by_an_opaque_piece_percent": 37, "daylight_through_a_10_nm_film_percent": 37, "width_of_hyperbolic_range_eV": 0.0, "absorption_of_a_small_sphere_in_water_um2_per_um3": {"400 to 700 nm": 25, "700 to 1350 nm": 5.7}, "mean_interband_ε2_from_800_to_2500_nm": 28}, "ground_state": {"method": "r²SCAN", "program": "dft", "energy_above_hull_meV_per_atom": 63, "magnetic_order": "none"}, "notes_on_the_results": {"notes": ["The free electrons' plasma energy is 5.84 eV (5.7 across c and 6.1 along c). The mean ε₁ first rises through zero at 2.86 eV, but with an ε₂ of 8.6 that is too damped to count as a plasmon. The lowest zero that is sharp, or has little loss, is the plasmon at 22.67 eV.", "Up to 8 eV, the mean ε₂ of the transitions between bands has a local peak of 7.2 at 6.4 eV. It is already over 1 at 0.3 eV, the lowest energy that is looked at, so no onset is given. A clear window, in which it stays under 1 just above the plasmon, is looked for only where the plasmon lies under 5 eV.", "At 633 nm, by axis, ε is −4.7 + 13i across c and −11 + 12i along c. Depending on the polarisation, it reflects 55% across c and 69% along c, a contrast of 13 points by the unrounded values.", "The absorption of a small sphere of it in water has no strong, clear peak between 0.5 and 5 eV, but rises to 57 μm² per μm³ by 5 eV. The sphere's plasmon needs ε₁ near −3.5 and a small ε₂.", "From 4.30 eV to 5.06 eV, ε₁ is negative for one polarisation and positive for another, and that is the widest of several such stretches. But to count as hyperbolic it has to be larger in size than ε₂ in both, and no such range is 0.05 eV wide. Within that stretch it comes nearest at 4.52 eV, where ε is −0.51 + 8.4i across c and 2.7 + 5.5i along c."]}, "run_times": {"this_property": ["r²SCAN single point with independent-particle optics (4 atoms, 1,125 k-points, 58 bands, k·p interpolation between the k-points): 35 s on 4 vCPUs (AMD EPYC)."]}}